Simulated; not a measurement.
{"material": "amorphous Si₅₁H₃₁N₁₈ at 1.991 g/cm³", "family": "covalent amorphous films", "design": {"base": "Si", "second": "N", "second_percent": 18, "third": "H", "third_percent": 31, "fourth": null, "fourth_percent": 0, "packing": 85}, "nominal_atomic_percent": {"H": 31.0, "N": 18.0, "Si": 51.0}, "method": "One cell of this glass, which learned potentials quenched from the melt and DFT then relaxed. One cell's values scatter about the glass's. Springs hindered gas molecules from forming while it was hot, and where there is Si they also hinder any O from bonding to C or H. The density is an input. So fast a quench leaves far more dangling bonds than a real film has, and the composition may really crystallise or unmix. VASP then calculated the cells in r²SCAN+rVV10 at one k-point, without spin. A cell counts as relaxed if no force is over 0.15 eV/Å. A learned potential proposes how the ions follow a strain or a field, and directions in which it slides are pinned. That can leave one cell's modulus a fifth too high. The moduli are Voigt's averages, an upper bound. Neighbours are counted within 0.4 Å of the sum of their covalent radii but not across four-membered rings, and their means are over the atoms other than hydrogen. The mean bond length averages each kind of bond's median, and leaves out bonds to hydrogen. The formation energy is from the elements' crystals and molecules, whose runs had their own cutoff and k-meshes, with no correction. The electrons' responses are plain r²SCAN's. The spectrum is of independent electrons on a finer mesh, with the empty bands raised by HSE06's shift. The index is at 633 nm, from ε∞ in a finite field, with that spectrum's dispersion. A defect's absorption can pull a cell's index below √ε∞.", "check_against_measurements": {"summary": "Against measurements on deposited films, at their measured densities, this method's mean error, and its root-mean-square error in a change, were: Young's modulus 15% high and 31% (9 cases, and 4 with no value); index 31% high and 76% (10 cases, and 7 with no value); dielectric constant κ 4% low and 23% (13 cases, and 1 with no value). Over amorphous materials of all sorts, they were 1% high and 2% for 50 bond lengths, and 1% high and 13% for 53 coordination numbers. The index did no better than predicting no change. No formation energy or thermal conductivity was compared.", "properties": {"Young's modulus": {"bar": "missed, with an error in a change of 31%, against a bar of 22% and 143% for predicting no change", "least_change_taken_as_resolved": "37%"}, "dielectric constant κ": {"bar": "missed, with an error in a change of 23%, against a bar of 15% and 40% for predicting no change", "least_change_taken_as_resolved": "27%"}, "mean bond length": {"bar": "missed, with an error in a change of 2.7% among films, against a bar of 2% and 22% for predicting no change", "least_change_taken_as_resolved": "4%"}, "mean coordination number": {"bar": "missed, with an error in a change of 13% (15% among films), against a bar of 10% and 69% for predicting no change", "least_change_taken_as_resolved": "17%"}}, "failed": {"refractive index": "an error in a change of 76%, against a bar of 3.5% and 18% for predicting no change"}}, "atoms_in_the_cell": {"H": 41, "N": 23, "Si": 67}, "density_g_per_cm3": 1.991, "youngs_modulus_gpa": 72.073, "mean_coordination": 3.744, "mean_bond_length_angstrom": 2.094, "formation_energy_ev_per_atom": -0.224, "pressure_gpa": 0.649, "bulk_modulus_gpa": 46.7, "shear_modulus_gpa": 28.997, "hse06_gap_between_levels_at_gamma_ev": 1.521, "failures": ["It gave no response to a field. Its ε∞ was very uneven or far too large, as a level in the gap can make it, and is left out."], "structure_from_the_learned_potential": {"cubic_cell_side_angstrom": 12.326, "positions_angstrom": {"H": [[1.818, 0.146, 12.162], [9.257, 3.013, 9.018], [2.782, 2.608, 10.687], [4.756, 11.85, 9.15], [4.912, 3.279, 8.615], [11.998, 10.326, 7.433], [2.862, 0.237, 10.396], [4.451, 10.012, 3.339], [7.076, 0.128, 2.473], [10.301, 9.838, 1.866], [2.982, 0.557, 8.008], [5.249, 11.195, 7.168], [1.872, 12.149, 2.481], [0.503, 1.507, 2.89], [5.964, 0.373, 4.953], [7.607, 2.552, 5.069], [1.071, 1.206, 8.858], [10.556, 2.83, 2.657], [4.14, 1.479, 1.322], [6.685, 3.867, 2.954], [2.564, 0.18, 5.071], [11.204, 3.058, 7.503], [0.605, 12.223, 6.459], [2.398, 3.18, 8.476], [11.113, 0.829, 8.303], [0.217, 2.313, 1.126], [9.198, 2.387, 2.195], [4.868, 1.614, 11.126], [4.565, 11.61, 2.942], [7.592, 12.28, 7.015], [12.203, 10.055, 9.809], [2.026, 1.836, 6.73], [7.285, 4.259, 6.694], [4.662, 3.408, 4.319], [9.257, 1.688, 6.588], [5.157, 11.442, 11.522], [8.798, 0.52, 4.545], [6.584, 1.95, 7.564], [8.453, 0.654, 9.435], [10.288, 7.906, 4.646], [6.678, 5.545, 4.803]], "N": [[9.74, 9.866, 6.336], [11.865, 0.066, 10.689], [6.068, 3.153, 0.556], [7.158, 0.71, 11.977], [7.654, 11.405, 7.528], [8.615, 4.609, 11.052], [8.406, 4.975, 1.44], [8.336, 2.22, 1.683], [11.662, 2.788, 10.005], [10.387, 10.155, 11.644], [12.136, 11.471, 1.022], [9.969, 10.934, 8.994], [7.293, 10.439, 5.024], [10.999, 4.25, 0.043], [9.298, 12.068, 1.127], [7.276, 10.783, 10.176], [6.976, 2.702, 10.071], [12.224, 1.876, 0.274], [5.007, 10.853, 3.446], [7.007, 10.469, 0.721], [9.523, 2.028, 11.481], [7.143, 4.447, 7.681], [4.798, 10.844, 6.324]], "Si": [[1.325, 5.164, 6.122], [0.988, 8.004, 8.735], [1.534, 4.369, 8.257], [0.578, 7.858, 2.445], [7.661, 7.867, 11.4], [10.52, 10.887, 0.864], [5.875, 6.784, 4.535], [5.748, 11.234, 4.936], [2.815, 7.935, 3.308], [1.026, 10.972, 2.149], [12.027, 1.215, 9.388], [2.11, 6.177, 9.578], [8.016, 10.055, 6.524], [0.968, 7.429, 6.455], [5.042, 7.488, 6.804], [7.882, 11.345, 1.93], [10.568, 7.127, 0.741], [4.064, 6.395, 0.445], [7.346, 3.601, 1.664], [4.387, 8.772, 10.079], [8.976, 6.32, 2.428], [7.131, 8.147, 7.641], [1.986, 5.601, 11.864], [11.412, 6.072, 6.131], [10.974, 7.904, 9.166], [8.648, 3.031, 10.354], [11.104, 10.905, 10.291], [7.366, 5.725, 10.562], [6.669, 9.173, 9.75], [11.63, 3.906, 8.661], [9.963, 8.486, 11.31], [10.312, 5.852, 8.225], [0.354, 0.297, 12.198], [6.633, 11.425, 11.649], [3.299, 3.718, 11.539], [2.327, 9.17, 1.404], [3.27, 11.961, 9.118], [3.765, 9.495, 6.684], [0.412, 2.216, 4.193], [8.663, 1.157, 0.383], [8.356, 11.568, 9.085], [3.826, 3.977, 3.22], [6.373, 3.094, 8.48], [4.307, 6.209, 2.863], [10.642, 9.836, 7.806], [10.542, 5.442, 4.056], [0.172, 9.725, 3.927], [7.29, 7.906, 2.965], [4.202, 8.648, 0.084], [8.918, 1.864, 5.155], [9.507, 5.136, 0.088], [1.656, 4.171, 4.032], [7.898, 5.913, 8.293], [10.269, 9.396, 4.743], [5.06, 5.261, 10.883], [6.455, 8.82, 0.886], [2.04, 9.013, 5.17], [12.176, 5.423, 0.579], [1.459, 0.887, 5.762], [11.119, 2.73, 11.634], [8.256, 9.9, 3.668], [6.212, 2.07, 11.496], [10.586, 3.101, 4.122], [2.712, 9.72, 8.778], [0.233, 5.58, 2.846], [4.392, 2.949, 1.137], [4.322, 6.645, 9.086]]}}, "structure_relaxed_by_dft": {"cubic_cell_side_angstrom": 12.326, "positions_angstrom": {"H": [[1.846, 0.115, 12.129], [9.27, 2.98, 8.999], [2.766, 2.601, 10.695], [4.756, 11.865, 9.113], [4.903, 3.305, 8.64], [12.006, 10.287, 7.422], [2.877, 0.27, 10.393], [4.459, 9.984, 3.331], [7.089, 0.15, 2.477], [10.305, 9.829, 1.884], [2.952, 0.571, 7.991], [5.264, 11.215, 7.177], [1.884, 12.189, 2.474], [0.473, 1.496, 2.895], [5.977, 0.369, 4.949], [7.565, 2.549, 5.022], [1.068, 1.209, 8.841], [10.522, 2.878, 2.655], [4.151, 1.433, 1.329], [6.661, 3.868, 2.973], [2.57, 0.222, 5.087], [11.214, 3.08, 7.489], [0.598, 12.221, 6.45], [2.414, 3.196, 8.495], [11.096, 0.817, 8.289], [0.179, 2.267, 1.151], [9.184, 2.359, 2.23], [4.853, 1.623, 11.113], [4.607, 11.582, 2.906], [7.635, 12.267, 6.989], [12.198, 10.044, 9.788], [1.985, 1.872, 6.752], [7.321, 4.22, 6.688], [4.671, 3.388, 4.345], [9.195, 1.733, 6.594], [5.147, 11.461, 11.517], [8.832, 0.539, 4.533], [6.566, 1.952, 7.547], [8.462, 0.675, 9.42], [10.324, 7.927, 4.614], [6.695, 5.543, 4.816]], "N": [[9.736, 9.842, 6.34], [11.868, 0.057, 10.676], [6.058, 3.144, 0.571], [7.154, 0.721, 11.976], [7.668, 11.4, 7.52], [8.618, 4.607, 11.038], [8.395, 4.968, 1.442], [8.333, 2.222, 1.687], [11.653, 2.776, 9.999], [10.396, 10.14, 11.648], [12.148, 11.471, 1.017], [9.961, 10.921, 8.995], [7.292, 10.411, 5.026], [10.998, 4.239, 0.037], [9.301, 12.064, 1.124], [7.277, 10.797, 10.177], [6.979, 2.712, 10.067], [12.252, 1.867, 0.256], [5.004, 10.832, 3.459], [7.014, 10.48, 0.72], [9.525, 2.027, 11.484], [7.156, 4.437, 7.67], [4.821, 10.835, 6.339]], "Si": [[1.349, 5.169, 6.136], [0.983, 8.006, 8.74], [1.545, 4.381, 8.277], [0.552, 7.903, 2.393], [7.652, 7.867, 11.395], [10.532, 10.881, 0.871], [5.867, 6.759, 4.521], [5.755, 11.229, 4.939], [2.79, 7.901, 3.315], [1.043, 11.0, 2.166], [12.019, 1.204, 9.372], [2.118, 6.201, 9.588], [8.005, 10.03, 6.532], [0.965, 7.437, 6.451], [5.032, 7.492, 6.809], [7.884, 11.358, 1.935], [10.566, 7.107, 0.736], [4.058, 6.405, 0.454], [7.334, 3.598, 1.685], [4.379, 8.783, 10.083], [8.978, 6.322, 2.419], [7.126, 8.14, 7.661], [1.983, 5.598, 11.871], [11.41, 6.083, 6.14], [10.975, 7.897, 9.178], [8.66, 3.023, 10.337], [11.1, 10.895, 10.29], [7.351, 5.714, 10.56], [6.656, 9.182, 9.758], [11.643, 3.909, 8.668], [9.957, 8.467, 11.322], [10.32, 5.841, 8.235], [0.38, 0.283, 12.181], [6.624, 11.441, 11.649], [3.289, 3.7, 11.556], [2.337, 9.184, 1.424], [3.268, 11.987, 9.108], [3.757, 9.516, 6.713], [0.391, 2.228, 4.189], [8.662, 1.163, 0.385], [8.355, 11.581, 9.08], [3.834, 3.936, 3.236], [6.362, 3.096, 8.474], [4.282, 6.172, 2.857], [10.641, 9.82, 7.808], [10.563, 5.48, 4.057], [0.203, 9.732, 3.927], [7.297, 7.901, 2.964], [4.199, 8.666, 0.095], [8.894, 1.894, 5.145], [9.497, 5.119, 0.083], [1.66, 4.17, 4.035], [7.905, 5.907, 8.282], [10.289, 9.412, 4.736], [5.055, 5.259, 10.91], [6.463, 8.826, 0.887], [2.067, 9.006, 5.177], [12.174, 5.413, 0.582], [1.443, 0.911, 5.771], [11.131, 2.72, 11.632], [8.265, 9.897, 3.668], [6.201, 2.081, 11.487], [10.581, 3.137, 4.125], [2.693, 9.741, 8.801], [0.268, 5.615, 2.85], [4.381, 2.907, 1.155], [4.331, 6.646, 9.096]]}}, "run_times": ["melt and quenches on learned NEPs in LAMMPS, and an anneal on PET-MAD-S 1.6, 6 runs (126 to 131 atoms): 3,219 to 3,418 s each on 4 vCPUs (Intel Xeon).", "r²SCAN+rVV10 relaxation in VASP, 6 runs (126 to 131 atoms): 584 to 1,334 s each on 16 vCPUs (AMD EPYC, Intel Xeon).", "r²SCAN response to a field in VASP, 4 runs (126 to 131 atoms): 783 to 2,327 s each on 16 vCPUs (AMD EPYC, Intel Xeon).", "r²SCAN+rVV10 force constants in VASP, 4 runs (126 to 131 atoms): 811 to 1,405 s each on 16 vCPUs (AMD EPYC, Intel Xeon).", "r²SCAN+rVV10 elastic constants in VASP, 6 runs (126 to 131 atoms): 827 to 1,881 s each on 16 vCPUs (AMD EPYC, Intel Xeon).", "HSE06 levels in VASP, 4 runs (126 to 131 atoms): 114 to 197 s each on 16 vCPUs (AMD EPYC).", "r²SCAN optical spectrum in VASP, 4 runs (126 to 131 atoms): 450 to 728 s each on 16 vCPUs (AMD EPYC, Intel Xeon).", "r²SCAN response to a field in VASP (again, by damped steps, as the Born charges had missed their sum rule) (126 atoms): 7,366 s on 16 vCPUs (AMD EPYC)."]}